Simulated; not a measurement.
{"formula": "TiV14Mo", "space_group": "Cmmm", "property": "orbital make-up of the electronic states", "method": {"name": "r²SCAN, with Löwdin's projections of the states", "program": "our DFT code", "known_error": "In our tests on 61 crystals, our DFT code and VASP agreed within 0.05 eV on a centre and 1 point on a share nine times in ten, but another choice of orbitals often changes a share by 10 to 60% of itself, and typically moves a centre by 0.1 eV, or by 0.3 for an early metal's d and 0.7 for a metal's p."}, "notes": ["Our DFT code projects the states on free atoms' orbitals, made orthogonal by Löwdin's method, and our own script averages over energy, so counts and shares are approximate.", "A shell's centre is the mean energy of the middle 80% of its filled states, over all its element's atoms, and its marks are the means around their 10% and 90% points. Its count includes its share of the bonds, so a formally empty shell has one too.", "Energies are from the Fermi level, and states are counted down to −17 eV. A shell may have gaps between its marks, so its centre is a mean and needn't be a level. Weight in a distant band can pull a mark far out, and the centre too.", "Densities of states are of both spins, and are converged to about 5%, except beside narrow peaks and in dips. Those at the Fermi level are averaged over about 0.1 eV, so beside a steep edge they take in its tail.", "The rest of the states lies in shells that aren't named, such as most elements' outer s, or in no orbital, as between the atoms. Most metals' empty p shells aren't projected on, so their neighbours' counts and shares take in part of that weight.", "The remaining notes are on the crystal's structure and ground state.", "r²SCAN can give a metal moments that are too large, or that the real one lacks, and can choose the wrong order."], "caution": "The crystal's structure or ground state is in some doubt; see the notes after the results.", "structure": {"cell": {"a": 6.058, "b": 8.547, "c": 8.558}, "sites": [["Ti", "2a", 0, 0, 0], ["V", "2c", 0.5, 0, 0.5], ["V", "2d", 0, 0, 0.5], ["V", "4e", 0.25, 0.25, 0], ["V", "4f", 0.25, 0.25, 0.5], ["V", "8n", 0, 0.2448, 0.2574], ["V", "8o", 0.2558, 0, 0.256], ["Mo", "2b", 0.5, 0, 0]], "relaxed_in": "r²SCAN", "starting_structure": "a calculated one from the Alexandria database"}, "values": {"filled_shells": {"Ti 3d": {"electrons_per_atom": 3.0, "centre_eV": -1.55, "lower_mark_eV": -3.2, "upper_mark_eV": -0.3}, "V 3d": {"electrons_per_atom": 4.0, "centre_eV": -1.49, "lower_mark_eV": -3.0, "upper_mark_eV": -0.3}, "Mo 4d": {"electrons_per_atom": 5.5, "centre_eV": -2.21, "lower_mark_eV": -3.5, "upper_mark_eV": -0.7}}, "states_at_the_fermi_level_per_eV_per_atom": 1.29, "mean_states_per_eV_per_atom_in_ranges_from_the_fermi_level": {"−1.5 to 0 eV": 1.55, "−0.3 to 0 eV": 1.41, "0 to 0.3 eV": 1.28, "0 to 1.5 eV": 0.82}, "shares_at_the_fermi_level_percent": {"V 3d": 79, "Ti 3d": 6, "Mo 4d": 3, "the rest": 13}, "states_at_the_fermi_level_per_eV_per_atom_of_its_element": {"Ti 3d": 1.18, "V 3d": 1.16, "Mo 4d": 0.53}}, "ground_state": {"method": "r²SCAN", "program": "our DFT code", "energy_above_hull_meV_per_atom": 29, "magnetic_order": "antiferromagnetic"}, "notes_on_the_results": {"notes": ["Within 1.5 eV of the Fermi level the density of states, per eV and atom and averaged over about 0.1 eV, is highest (2.00) at −1.30 eV. It stays above half of that from −1.73 to +0.53 eV, which reaches beyond those 1.5 eV. Within 1.5 eV of the Fermi level it is lowest (0.37) at +0.90 eV.", "The remaining notes are on the crystal's structure and ground state.", "In its magnetic order, a distortion shifts atoms by up to 0.02 Å, which is averaged out in the structure that is given."]}, "run_times": {"this_property": ["Our DFT code, r²SCAN single point with density of states (32 atoms, 96 k-points, 704-point k-mesh for the density of states, spin-polarised): 25 min on 16 vCPUs (AMD EPYC)."]}}